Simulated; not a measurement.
{"formula": "Sr3V2S8", "space_group": "R-3m", "property": "elastic stiffness", "method": {"name": "r²SCAN, from the stresses under strains of about 1% with the atoms relaxed, at 0 K", "program": "dft", "known_error": "In our tests of r²SCAN on semiconductors and insulators without moments, the bulk modulus was typically 6% from the measured one (167 crystals), and the shear modulus 4%, mostly too high (57)."}, "notes": ["The constants are the independent ones, in Voigt's notation, with x along a and y in the plane of a and b.", "The first three moduli are a polycrystal's, as Hill's means of Reuss's and Voigt's bounds, and they give the sound speeds and the Debye temperature. The hydrostatic bulk modulus is a single crystal's, in the limit of zero pressure. The minimum conductivity is Cahill's estimate of what vibrations alone would carry in the same solid fully disordered, at high temperature, and isn't the crystal's.", "An elastically stable crystal can still have unstable vibrations.", "The remaining notes are on the crystal's structure and ground state.", "The gap in r²SCAN is typically 20 to 30% too narrow, by our tests."], "values": {"bulk_modulus_GPa": 44.8, "shear_modulus_GPa": 12.1, "young_modulus_GPa": 33.4, "poisson_ratio": 0.38, "elastically_stable": true, "elastic_constants_GPa": {"C11": 57.2, "C12": 33.3, "C13": 33.0, "C33": 103, "C44": 8.7, "C14": 3.1}, "density_g_per_cm3": 3.25, "hydrostatic_bulk_modulus_GPa": 43.4, "bulk_modulus_bounds_GPa": [43.4, 46.3], "shear_modulus_bounds_GPa": [10.5, 13.8], "universal_anisotropy_index": 1.6, "bulk_over_shear_modulus": 3.69, "young_moduli_along_x_y_z_GPa": [33.1, 33.1, 79.3], "linear_compressibilities_along_x_y_z_per_TPa": [9.81, 9.81, 3.41], "longitudinal_sound_speed_km_per_s": 4.33, "transverse_sound_speed_km_per_s": 1.93, "mean_sound_speed_km_per_s": 2.18, "debye_temperature_K": 224, "minimum_lattice_thermal_conductivity_W_per_m_K": 0.54}, "structure": {"cell": {"a": 6.613, "c": 25.103}, "sites": [["Sr", "3a", 0, 0, 0], ["Sr", "6c", 0, 0, 0.2068], ["V", "6c", 0, 0, 0.4062], ["S", "6c", 0, 0, 0.3218], ["S", "18h", 0.1597, 0.8403, 0.1039]], "relaxed_in": "r²SCAN", "starting_structure": "a calculated one from the Open Quantum Materials Database"}, "ground_state": {"method": "r²SCAN", "program": "dft", "energy_above_hull_meV_per_atom": 51, "magnetic_order": "none"}, "run_times": {"this_property": ["r²SCAN relaxation in a fixed cell for the elastic constants, 5 runs (13 atoms, 108 k-points): from 9 s (2 steps) to 28 s (5 steps) on 16 vCPUs (Intel Xeon), summing to 1.7 min."]}}